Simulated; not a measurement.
{"material": "amorphous Mg₀.₆Y₀.₄O₁.₀₃N₀.₁₁ on GaN", "family": "amorphous insulators on GaN and silicon carbide", "design": {"channel": "GaN", "host": "Mg", "guest": "Y", "share": 0.4, "nitrogen": 0.1}, "what": "one periodic stack of partly crystallised Mg₀.₆Y₀.₄O₁.₀₃N₀.₁₁ and GaN(0001), with two interfaces", "formula": "Ga120Mg34Y23H18N127O67", "method": "Quenched from the melt with the learned potential PET-MAD, and partly relaxed in r²SCAN with the channel's inner planes held. The barriers use this stack's line-up, HSE06 edges for the channel, and dielectric-dependent PBE0 edges for the vibrating glass. The channel is two mirrored halves, whose backs are capped with hydrogen and face each other across a gap.", "check_against_measurements": {"summary": "Barriers for holes were compared with 18 photoemission values from three groups, mostly of simple oxides on GaN. A change of insulator within one group's values was 0.63 eV off, against 1.03 eV for predicting no change, but among the metal oxides alone it was hardly better than predicting no change. Barriers for electrons failed the same check (1.6 eV off, no better than no change), and oxynitrides, the interface's own dipole and the other properties are unchecked.", "properties": {"barrier for holes": {"bar": "missed, with an error in a change of 0.63 eV, where 0.5 was allowed and predicting no change gives 1.03", "least_change_taken_as_resolved": "0.65 eV"}}, "failed": {"barrier for electrons": "an error in a change of 1.63 eV, against a bar of 0.50 and 1.60 for predicting no change"}}, "known_limit": "Against 12 measured cases on GaN and SiC, ten of this method's conduction edges were within about 0.8 eV, as often high as low. MgO's was about 3 eV too low, and that of an oxide of Al and Ti 1.5 eV too high. So a change in the barrier for electrons between insulators was no better than predicting none.", "caveats": ["By our own rule, a cell is partly crystallised if its cations' strongest Bragg peak is over half a perfect crystal's. Glassy ones have 0.15 to 0.4 of it, and some lie between.", "The hybrid's gaps of these glasses can miss those of real films by about 2 eV either way. Silica's is 9.9 eV against a measured 8.9 (Afanas'ev and Stesmans, 2000), and MgO's barriers on GaN are 2.3 eV for holes and 0.1 for electrons, against a measured 1.2 and 2.8 (Supardan and colleagues, 2019)."], "why_null": "On GaN, this method put the conduction edge about 3 eV too low for MgO, and 1.5 eV too high for an oxide of Al and Ti, so it gives no barrier for electrons for insulators like those.", "against_photoemission": "This very pair wasn't compared. In the check's MgO on GaN, the insulator's conduction edge over the channel's valence edge is 2.91 eV below one group's measured value, and the barrier for holes is 1.12 eV above one group's measured value. Nitrogen moves the valence edge, and this design may miss by another amount.", "quench_ps": 13.8, "partly_crystallised": true, "strongest_bragg_peak_of_the_cations": 0.517, "barriers_ev": {"electrons": null, "holes": 0.591}, "r2scan_gap_at_one_k_point_ev": 1.699, "largest_force_left_ev_angstrom": 0.131, "structure_from_learned_potential": {"lattice_angstrom": [[9.567, 5.524, 0.0], [-9.567, 5.524, 0.0], [0.0, 0.0, 47.475]], "sites_fractional": [["Ga", 0.0019, 0.5037, 0.5913], ["Ga", 0.1674, 0.8326, 0.5905], ["Ga", 0.0051, 0.0013, 0.5899], ["Ga", 0.1698, 0.339, 0.5902], ["Ga", 0.3368, 0.6697, 0.5911], ["Ga", 0.3337, 0.1691, 0.5917], ["Ga", 0.4979, 0.4982, 0.5918], ["Ga", 0.6648, 0.8356, 0.5897], ["Ga", 0.4993, 0.0021, 0.5911], ["Ga", 0.667, 0.3349, 0.5934], ["Ga", 0.8286, 0.665, 0.5918], ["Ga", 0.8354, 0.1665, 0.5903], ["N", 0.1666, 0.6671, 0.5769], ["N", 0.3324, 0.002, 0.5777], ["N", 0.1684, 0.1697, 0.5773], ["N", 0.336, 0.5012, 0.5766], ["N", 0.5023, 0.8394, 0.5764], ["N", 0.5019, 0.3334, 0.5783], ["N", 0.6644, 0.6664, 0.5779], ["N", 0.8369, 0.0009, 0.5773], ["N", 0.669, 0.17, 0.5783], ["N", 0.8322, 0.5005, 0.5786], ["N", 0.9976, 0.8306, 0.5779], ["N", 0.0, 0.3356, 0.5777], ["Ga", 0.167, 0.6666, 0.5362], ["Ga", 0.3335, 0.0005, 0.5365], ["Ga", 0.1672, 0.1672, 0.5362], ["Ga", 0.334, 0.5003, 0.5362], ["Ga", 0.4999, 0.834, 0.536], ["Ga", 0.5004, 0.3334, 0.5369], ["Ga", 0.6662, 0.6662, 0.5365], ["Ga", 0.8336, 0.0001, 0.5361], ["Ga", 0.6666, 0.1674, 0.5368], ["Ga", 0.8331, 0.4997, 0.5369], ["Ga", 0.9998, 0.8325, 0.5364], ["Ga", 0.0001, 0.3339, 0.5364], ["N", 0.0, 0.5, 0.5228], ["N", 0.1667, 0.8333, 0.5228], ["N", 0.0, 0.0, 0.5228], ["N", 0.1667, 0.3333, 0.5228], ["N", 0.3333, 0.6667, 0.5228], ["N", 0.3333, 0.1667, 0.5228], ["N", 0.5, 0.5, 0.5228], ["N", 0.6667, 0.8333, 0.5228], ["N", 0.5, 0.0, 0.5228], ["N", 0.6667, 0.3333, 0.5228], ["N", 0.8333, 0.6667, 0.5228], ["N", 0.8333, 0.1667, 0.5228], ["Ga", 0.0, 0.5, 0.4816], ["Ga", 0.1667, 0.8333, 0.4816], ["Ga", 0.0, 0.0, 0.4816], ["Ga", 0.1667, 0.3333, 0.4816], ["Ga", 0.3333, 0.6667, 0.4816], ["Ga", 0.3333, 0.1667, 0.4816], ["Ga", 0.5, 0.5, 0.4816], ["Ga", 0.6667, 0.8333, 0.4816], ["Ga", 0.5, 0.0, 0.4816], ["Ga", 0.6667, 0.3333, 0.4816], ["Ga", 0.8333, 0.6667, 0.4816], ["Ga", 0.8333, 0.1667, 0.4816], ["N", 0.1667, 0.6667, 0.4681], ["N", 0.3333, 1.0, 0.4681], ["N", 0.1667, 0.1667, 0.4681], ["N", 0.3333, 0.5, 0.4681], ["N", 0.5, 0.8333, 0.4681], ["N", 0.5, 0.3333, 0.4681], ["N", 0.6667, 0.6667, 0.4681], ["N", 0.8333, 1.0, 0.4681], ["N", 0.6667, 0.1667, 0.4681], ["N", 0.8333, 0.5, 0.4681], ["N", 0.0, 0.8333, 0.4681], ["N", 1.0, 0.3333, 0.4681], ["Ga", 0.1667, 0.6667, 0.4269], ["Ga", 0.3333, 1.0, 0.4269], ["Ga", 0.1667, 0.1667, 0.4269], ["Ga", 0.3333, 0.5, 0.4269], ["Ga", 0.5, 0.8333, 0.4269], ["Ga", 0.5, 0.3333, 0.4269], ["Ga", 0.6667, 0.6667, 0.4269], ["Ga", 0.8333, 1.0, 0.4269], ["Ga", 0.6667, 0.1667, 0.4269], ["Ga", 0.8333, 0.5, 0.4269], ["Ga", 0.0, 0.8333, 0.4269], ["Ga", 1.0, 0.3333, 0.4269], ["N", 0.0, 0.5, 0.4134], ["N", 0.1667, 0.8333, 0.4134], ["N", 0.0, 0.0, 0.4134], ["N", 0.1667, 0.3333, 0.4134], ["N", 0.3333, 0.6667, 0.4134], ["N", 0.3333, 0.1667, 0.4134], ["N", 0.5, 0.5, 0.4134], ["N", 0.6667, 0.8333, 0.4134], ["N", 0.5, 0.0, 0.4134], ["N", 0.6667, 0.3333, 0.4134], ["N", 0.8333, 0.6667, 0.4134], ["N", 0.8333, 0.1667, 0.4134], ["Ga", 0.0, 0.5, 0.3722], ["Ga", 0.1667, 0.8333, 0.3722], ["Ga", 0.0, 0.0, 0.3722], ["Ga", 0.1667, 0.3333, 0.3722], ["Ga", 0.3333, 0.6667, 0.3722], ["Ga", 0.3333, 0.1667, 0.3722], ["Ga", 0.5, 0.5, 0.3722], ["Ga", 0.6667, 0.8333, 0.3722], ["Ga", 0.5, 0.0, 0.3722], ["Ga", 0.6667, 0.3333, 0.3722], ["Ga", 0.8333, 0.6667, 0.3722], ["Ga", 0.8333, 0.1667, 0.3722], ["N", 0.1667, 0.6667, 0.3587], ["N", 0.3333, 1.0, 0.3587], ["N", 0.1667, 0.1667, 0.3587], ["N", 0.3333, 0.5, 0.3587], ["N", 0.5, 0.8333, 0.3587], ["N", 0.5, 0.3333, 0.3587], ["N", 0.6667, 0.6667, 0.3587], ["N", 0.8333, 1.0, 0.3587], ["N", 0.6667, 0.1667, 0.3587], ["N", 0.8333, 0.5, 0.3587], ["N", 0.0, 0.8333, 0.3587], ["N", 1.0, 0.3333, 0.3587], ["H", 0.3333, 1.0, 0.3372], ["H", 0.1667, 0.1667, 0.3372], ["H", 0.3333, 0.5, 0.3372], ["H", 0.5, 0.8333, 0.3372], ["H", 0.6667, 0.6667, 0.3372], ["H", 0.6667, 0.1667, 0.3372], ["H", 0.8333, 0.5, 0.3372], ["H", 0.0, 0.8333, 0.3372], ["H", 1.0, 0.3333, 0.3372], ["Ga", 0.9958, 0.4973, 0.9991], ["Ga", 0.1634, 0.8301, 0.0005], ["Ga", 0.9928, 0.9971, 0.001], ["Ga", 0.1606, 0.3299, 0.9996], ["Ga", 0.3288, 0.6649, 0.0003], ["Ga", 0.3302, 0.1651, 0.9995], ["Ga", 0.498, 0.4999, 0.0014], ["Ga", 0.66, 0.8318, 0.9994], ["Ga", 0.4941, 0.9958, 0.9997], ["Ga", 0.664, 0.3325, 0.0016], ["Ga", 0.8272, 0.6653, 0.0016], ["Ga", 0.8297, 0.1637, 0.999], ["N", 0.161, 0.6626, 0.0135], ["N", 0.3291, 0.999, 0.0133], ["N", 0.1633, 0.1645, 0.0129], ["N", 0.3281, 0.4967, 0.0132], ["N", 0.4929, 0.8312, 0.0142], ["N", 0.4957, 0.3308, 0.0138], ["N", 0.6623, 0.6659, 0.0146], ["N", 0.8288, 0.9994, 0.0139], ["N", 0.6627, 0.1635, 0.0129], ["N", 0.8313, 0.4991, 0.0138], ["N", 0.997, 0.8319, 0.0137], ["N", 0.9954, 0.3313, 0.013], ["Ga", 0.1661, 0.6658, 0.0546], ["Ga", 0.3331, 0.9999, 0.0545], ["Ga", 0.1666, 0.1665, 0.0544], ["Ga", 0.3326, 0.4997, 0.0546], ["Ga", 0.4996, 0.8334, 0.0547], ["Ga", 0.4992, 0.3327, 0.0549], ["Ga", 0.666, 0.667, 0.0551], ["Ga", 0.8325, 0.0001, 0.0547], ["Ga", 0.6664, 0.1658, 0.0544], ["Ga", 0.8338, 0.5001, 0.0548], ["Ga", 0.9997, 0.8332, 0.0548], ["Ga", 0.9993, 0.3329, 0.0543], ["N", 0.0, 0.5, 0.0682], ["N", 0.1667, 0.8333, 0.0682], ["N", 0.0, 0.0, 0.0682], ["N", 0.1667, 0.3333, 0.0682], ["N", 0.3333, 0.6667, 0.0682], ["N", 0.3333, 0.1667, 0.0682], ["N", 0.5, 0.5, 0.0682], ["N", 0.6667, 0.8333, 0.0682], ["N", 0.5, 0.0, 0.0682], ["N", 0.6667, 0.3333, 0.0682], ["N", 0.8333, 0.6667, 0.0682], ["N", 0.8333, 0.1667, 0.0682], ["Ga", 0.0, 0.5, 0.1094], ["Ga", 0.1667, 0.8333, 0.1094], ["Ga", 0.0, 0.0, 0.1094], ["Ga", 0.1667, 0.3333, 0.1094], ["Ga", 0.3333, 0.6667, 0.1094], ["Ga", 0.3333, 0.1667, 0.1094], ["Ga", 0.5, 0.5, 0.1094], ["Ga", 0.6667, 0.8333, 0.1094], ["Ga", 0.5, 0.0, 0.1094], ["Ga", 0.6667, 0.3333, 0.1094], ["Ga", 0.8333, 0.6667, 0.1094], ["Ga", 0.8333, 0.1667, 0.1094], ["N", 0.1667, 0.6667, 0.1229], ["N", 0.3333, 1.0, 0.1229], ["N", 0.1667, 0.1667, 0.1229], ["N", 0.3333, 0.5, 0.1229], ["N", 0.5, 0.8333, 0.1229], ["N", 0.5, 0.3333, 0.1229], ["N", 0.6667, 0.6667, 0.1229], ["N", 0.8333, 1.0, 0.1229], ["N", 0.6667, 0.1667, 0.1229], ["N", 0.8333, 0.5, 0.1229], ["N", 0.0, 0.8333, 0.1229], ["N", 1.0, 0.3333, 0.1229], ["Ga", 0.1667, 0.6667, 0.1641], ["Ga", 0.3333, 1.0, 0.1641], ["Ga", 0.1667, 0.1667, 0.1641], ["Ga", 0.3333, 0.5, 0.1641], ["Ga", 0.5, 0.8333, 0.1641], ["Ga", 0.5, 0.3333, 0.1641], ["Ga", 0.6667, 0.6667, 0.1641], ["Ga", 0.8333, 1.0, 0.1641], ["Ga", 0.6667, 0.1667, 0.1641], ["Ga", 0.8333, 0.5, 0.1641], ["Ga", 0.0, 0.8333, 0.1641], ["Ga", 1.0, 0.3333, 0.1641], ["N", 0.0, 0.5, 0.1776], ["N", 0.1667, 0.8333, 0.1776], ["N", 0.0, 0.0, 0.1776], ["N", 0.1667, 0.3333, 0.1776], ["N", 0.3333, 0.6667, 0.1776], ["N", 0.3333, 0.1667, 0.1776], ["N", 0.5, 0.5, 0.1776], ["N", 0.6667, 0.8333, 0.1776], ["N", 0.5, 0.0, 0.1776], ["N", 0.6667, 0.3333, 0.1776], ["N", 0.8333, 0.6667, 0.1776], ["N", 0.8333, 0.1667, 0.1776], ["Ga", 0.0, 0.5, 0.2188], ["Ga", 0.1667, 0.8333, 0.2188], ["Ga", 0.0, 0.0, 0.2188], ["Ga", 0.1667, 0.3333, 0.2188], ["Ga", 0.3333, 0.6667, 0.2188], ["Ga", 0.3333, 0.1667, 0.2188], ["Ga", 0.5, 0.5, 0.2188], ["Ga", 0.6667, 0.8333, 0.2188], ["Ga", 0.5, 0.0, 0.2188], ["Ga", 0.6667, 0.3333, 0.2188], ["Ga", 0.8333, 0.6667, 0.2188], ["Ga", 0.8333, 0.1667, 0.2188], ["N", 0.1667, 0.6667, 0.2323], ["N", 0.3333, 1.0, 0.2323], ["N", 0.1667, 0.1667, 0.2323], ["N", 0.3333, 0.5, 0.2323], ["N", 0.5, 0.8333, 0.2323], ["N", 0.5, 0.3333, 0.2323], ["N", 0.6667, 0.6667, 0.2323], ["N", 0.8333, 1.0, 0.2323], ["N", 0.6667, 0.1667, 0.2323], ["N", 0.8333, 0.5, 0.2323], ["N", 0.0, 0.8333, 0.2323], ["N", 1.0, 0.3333, 0.2323], ["H", 0.3333, 1.0, 0.2538], ["H", 0.1667, 0.1667, 0.2538], ["H", 0.3333, 0.5, 0.2538], ["H", 0.5, 0.8333, 0.2538], ["H", 0.6667, 0.6667, 0.2538], ["H", 0.6667, 0.1667, 0.2538], ["H", 0.8333, 0.5, 0.2538], ["H", 0.0, 0.8333, 0.2538], ["H", 1.0, 0.3333, 0.2538], ["N", 0.3458, 0.6744, 0.6291], ["Y", 0.1558, 0.6624, 0.9312], ["Y", 0.808, 0.9742, 0.9343], ["Mg", 0.6908, 0.2606, 0.706], ["Y", 0.8203, 0.4751, 0.8823], ["O", 0.8384, 0.9131, 0.6823], ["O", 0.5117, 0.6402, 0.8529], ["O", 0.9004, 0.4375, 0.8405], ["Mg", 0.51, 0.3432, 0.9438], ["O", 0.3214, 0.859, 0.676], ["O", 0.7647, 0.0854, 0.8453], ["O", 0.6691, 0.3278, 0.7845], ["Mg", 0.4748, 0.9767, 0.888], ["O", 0.9882, 0.1671, 0.9058], ["Y", 0.3099, 0.4504, 0.7634], ["O", 0.9813, 0.7235, 0.6815], ["O", 0.8708, 0.3178, 0.6794], ["Y", 0.456, 0.2812, 0.7941], ["Y", 0.1561, 0.7225, 0.7072], ["O", 0.8088, 0.7977, 0.9107], ["O", 0.1601, 0.8268, 0.9613], ["O", 0.5082, 0.6621, 0.912], ["Y", 0.8274, 0.0853, 0.7009], ["O", 0.1701, 0.3831, 0.8474], ["Y", 0.3281, 0.9586, 0.8238], ["Mg", 0.3341, 0.5176, 0.8272], ["N", 0.1781, 0.5132, 0.7905], ["Mg", 0.8379, 0.0508, 0.8093], ["O", 0.1509, 0.3214, 0.9602], ["O", 0.6705, 0.3335, 0.6334], ["O", 0.8313, 0.3108, 0.9064], ["Mg", 0.4304, 0.0031, 0.7041], ["Y", 0.6998, 0.2351, 0.8252], ["O", 0.3386, 0.1706, 0.9596], ["O", 0.1258, 0.842, 0.8501], ["Y", 0.2146, 0.1945, 0.7137], ["O", 0.5021, 0.0202, 0.6301], ["O", 0.4579, 0.628, 0.7405], ["Mg", 0.3349, 0.5067, 0.6488], ["Mg", 0.3223, 0.9991, 0.6486], ["O", 0.6755, 0.8453, 0.6287], ["Mg", 0.0373, 0.3869, 0.8213], ["N", 0.6494, 0.8276, 0.9611], ["O", 0.3226, 0.1675, 0.6309], ["Mg", 0.6803, 0.1675, 0.6468], ["O", 0.3092, 0.8526, 0.7391], ["Y", 0.4945, 0.8351, 0.656], ["O", 0.9632, 0.6465, 0.9106], ["Mg", 0.9896, 0.3316, 0.9374], ["O", 0.5226, 0.6734, 0.6753], ["Mg", 0.1837, 0.6694, 0.647], ["Y", 0.1538, 0.1496, 0.9347], ["O", 0.0036, 0.5036, 0.6309], ["Mg", 0.3029, 0.0248, 0.7514], ["O", 0.3533, 0.8118, 0.9109], ["Mg", 0.5877, 0.9007, 0.8288], ["O", 0.6671, 0.3414, 0.9622], ["O", 0.8273, 0.3167, 0.7384], ["Y", 0.8449, 0.5037, 0.661], ["Mg", 0.4855, 0.8245, 0.9419], ["O", 0.3366, 0.3799, 0.6839], ["O", 0.818, 0.7243, 0.7402], ["Mg", 0.2055, 0.6933, 0.7691], ["O", 0.5021, 0.4956, 0.9621], ["Mg", 0.8203, 0.1459, 0.8841], ["Y", 0.992, 0.8303, 0.8839], ["Mg", 0.3189, 0.9918, 0.9397], ["O", 0.1375, 0.9585, 0.9165], ["Mg", 0.9954, 0.8231, 0.6452], ["O", 0.1616, 0.8305, 0.6297], ["O", 0.8891, 0.2343, 0.7949], ["Mg", 0.1451, 0.3366, 0.8858], ["Mg", 0.4265, 0.7178, 0.8808], ["O", 0.0155, 0.9999, 0.6298], ["Mg", 0.6489, 0.6732, 0.6469], ["O", 0.7392, 0.9997, 0.7413], ["O", 0.9843, 0.4907, 0.9596], ["N", 0.4952, 0.212, 0.8404], ["O", 0.5575, 0.0278, 0.8032], ["Y", 0.6685, 0.6491, 0.8197], ["Mg", 0.9964, 0.3591, 0.7626], ["O", 0.4595, 0.1217, 0.9097], ["O", 0.4349, 0.8633, 0.8539], ["Mg", 0.9282, 0.8343, 0.7072], ["Y", 0.6547, 0.1704, 0.936], ["O", 0.9856, 0.9882, 0.9617], ["Mg", 0.661, 0.6684, 0.9435], ["O", 0.4989, 0.4919, 0.6311], ["O", 0.8109, 0.6565, 0.8563], ["N", 0.7041, 0.8453, 0.8016], ["O", 0.1044, 0.9562, 0.7325], ["O", 0.8238, 0.6648, 0.9624], ["O", 0.818, 0.664, 0.632], ["Y", 0.794, 0.5047, 0.7521], ["Mg", 0.3812, 0.5721, 0.7023], ["Y", 0.482, 0.327, 0.6633], ["O", 0.3414, 0.1199, 0.6855], ["O", 0.3084, 0.0712, 0.7904], ["O", 0.52, 0.1385, 0.734], ["O", 0.319, 0.6595, 0.9611], ["Mg", 0.1596, 0.1805, 0.6474], ["O", 0.0439, 0.1977, 0.6806], ["Mg", 0.0081, 0.7973, 0.763], ["O", 0.3427, 0.2742, 0.7518], ["Y", 0.6673, 0.7883, 0.7541], ["Y", 0.6592, 0.1264, 0.7627], ["O", 0.4827, 0.9922, 0.9604], ["Y", 0.3364, 0.4984, 0.9362], ["Mg", 0.0611, 0.3788, 0.7011], ["O", 0.1538, 0.4795, 0.912], ["O", 0.113, 0.3215, 0.7362], ["O", 0.6565, 0.0099, 0.9071], ["O", 0.8367, 0.6389, 0.7923], ["Mg", 0.0005, 0.3311, 0.6468], ["O", 0.6268, 0.0693, 0.6849], ["O", 0.8396, 0.1576, 0.6302], ["Mg", 0.6429, 0.6377, 0.8868], ["O", 0.1476, 0.7944, 0.7936], ["O", 0.1685, 0.3415, 0.6292], ["Mg", 0.8252, 0.509, 0.9444], ["O", 0.0181, 0.6216, 0.7472], ["Y", 0.9911, 0.6608, 0.823], ["Mg", 0.8492, 0.9911, 0.6436], ["O", 0.831, 0.1683, 0.9594], ["Y", 0.4493, 0.2737, 0.8819], ["N", 0.1926, 0.5637, 0.6861], ["O", 0.4561, 0.4821, 0.8014], ["N", 0.6299, 0.4474, 0.9057], ["O", 0.6717, 0.4148, 0.6918], ["Mg", 0.9908, 0.824, 0.9461], ["O", 0.2969, 0.3167, 0.9053]]}, "structure_after_r2scan": {"lattice_angstrom": [[9.567, 5.524, 0.0], [-9.567, 5.524, 0.0], [0.0, 0.0, 47.475]], "sites_fractional": [["Ga", 0.0023, 0.503, 0.5912], ["Ga", 0.168, 0.8318, 0.5905], ["Ga", 0.0062, 0.0011, 0.5899], ["Ga", 0.1701, 0.3381, 0.5901], ["Ga", 0.3372, 0.6692, 0.5913], ["Ga", 0.3344, 0.1687, 0.5918], ["Ga", 0.4986, 0.4975, 0.5917], ["Ga", 0.6654, 0.8349, 0.5897], ["Ga", 0.5004, 0.0019, 0.591], ["Ga", 0.6674, 0.3343, 0.5933], ["Ga", 0.8292, 0.6646, 0.5917], ["Ga", 0.8358, 0.1657, 0.5901], ["N", 0.1669, 0.6666, 0.5769], ["N", 0.3331, 0.0016, 0.5778], ["N", 0.1692, 0.1693, 0.5773], ["N", 0.3366, 0.5006, 0.5768], ["N", 0.5031, 0.839, 0.5765], ["N", 0.5025, 0.3328, 0.5783], ["N", 0.6649, 0.6659, 0.5779], ["N", 0.8377, 0.0003, 0.5773], ["N", 0.6698, 0.1699, 0.5783], ["N", 0.8326, 0.5001, 0.5786], ["N", 0.9984, 0.8303, 0.5779], ["N", 0.0006, 0.3349, 0.5777], ["Ga", 0.1669, 0.6666, 0.5363], ["Ga", 0.3334, 0.0004, 0.5366], ["Ga", 0.1675, 0.1674, 0.5363], ["Ga", 0.3342, 0.5004, 0.5363], ["Ga", 0.5, 0.8341, 0.5361], ["Ga", 0.5006, 0.3334, 0.537], ["Ga", 0.6662, 0.6661, 0.5366], ["Ga", 0.8339, 0.0, 0.5362], ["Ga", 0.6668, 0.1674, 0.5368], ["Ga", 0.833, 0.4997, 0.537], ["Ga", 0.9996, 0.8324, 0.5365], ["Ga", 0.0003, 0.334, 0.5364], ["N", 0.0, 0.5, 0.5228], ["N", 0.1667, 0.8333, 0.5228], ["N", 0.0, 0.0, 0.5228], ["N", 0.1667, 0.3333, 0.5228], ["N", 0.3333, 0.6667, 0.5228], ["N", 0.3333, 0.1667, 0.5228], ["N", 0.5, 0.5, 0.5228], ["N", 0.6667, 0.8333, 0.5228], ["N", 0.5, 0.0, 0.5228], ["N", 0.6667, 0.3333, 0.5228], ["N", 0.8333, 0.6667, 0.5228], ["N", 0.8333, 0.1667, 0.5228], ["Ga", 0.0, 0.5, 0.4816], ["Ga", 0.1667, 0.8333, 0.4816], ["Ga", 0.0, 0.0, 0.4816], ["Ga", 0.1667, 0.3333, 0.4816], ["Ga", 0.3333, 0.6667, 0.4816], ["Ga", 0.3333, 0.1667, 0.4816], ["Ga", 0.5, 0.5, 0.4816], ["Ga", 0.6667, 0.8333, 0.4816], ["Ga", 0.5, 0.0, 0.4816], ["Ga", 0.6667, 0.3333, 0.4816], ["Ga", 0.8333, 0.6667, 0.4816], ["Ga", 0.8333, 0.1667, 0.4816], ["N", 0.1667, 0.6667, 0.4681], ["N", 0.3333, 1.0, 0.4681], ["N", 0.1667, 0.1667, 0.4681], ["N", 0.3333, 0.5, 0.4681], ["N", 0.5, 0.8333, 0.4681], ["N", 0.5, 0.3333, 0.4681], ["N", 0.6667, 0.6667, 0.4681], ["N", 0.8333, 1.0, 0.4681], ["N", 0.6667, 0.1667, 0.4681], ["N", 0.8333, 0.5, 0.4681], ["N", 0.0, 0.8333, 0.4681], ["N", 1.0, 0.3333, 0.4681], ["Ga", 0.1667, 0.6667, 0.4269], ["Ga", 0.3333, 1.0, 0.4269], ["Ga", 0.1667, 0.1667, 0.4269], ["Ga", 0.3333, 0.5, 0.4269], ["Ga", 0.5, 0.8333, 0.4269], ["Ga", 0.5, 0.3333, 0.4269], ["Ga", 0.6667, 0.6667, 0.4269], ["Ga", 0.8333, 1.0, 0.4269], ["Ga", 0.6667, 0.1667, 0.4269], ["Ga", 0.8333, 0.5, 0.4269], ["Ga", 0.0, 0.8333, 0.4269], ["Ga", 1.0, 0.3333, 0.4269], ["N", 0.0, 0.5, 0.4134], ["N", 0.1667, 0.8333, 0.4134], ["N", 0.0, 0.0, 0.4134], ["N", 0.1667, 0.3333, 0.4134], ["N", 0.3333, 0.6667, 0.4134], ["N", 0.3333, 0.1667, 0.4134], ["N", 0.5, 0.5, 0.4134], ["N", 0.6667, 0.8333, 0.4134], ["N", 0.5, 0.0, 0.4134], ["N", 0.6667, 0.3333, 0.4134], ["N", 0.8333, 0.6667, 0.4134], ["N", 0.8333, 0.1667, 0.4134], ["Ga", 0.0, 0.5, 0.3722], ["Ga", 0.1667, 0.8333, 0.3722], ["Ga", 0.0, 0.0, 0.3722], ["Ga", 0.1667, 0.3333, 0.3722], ["Ga", 0.3333, 0.6667, 0.3722], ["Ga", 0.3333, 0.1667, 0.3722], ["Ga", 0.5, 0.5, 0.3722], ["Ga", 0.6667, 0.8333, 0.3722], ["Ga", 0.5, 0.0, 0.3722], ["Ga", 0.6667, 0.3333, 0.3722], ["Ga", 0.8333, 0.6667, 0.3722], ["Ga", 0.8333, 0.1667, 0.3722], ["N", 0.1667, 0.6667, 0.3587], ["N", 0.3333, 1.0, 0.3587], ["N", 0.1667, 0.1667, 0.3587], ["N", 0.3333, 0.5, 0.3587], ["N", 0.5, 0.8333, 0.3587], ["N", 0.5, 0.3333, 0.3587], ["N", 0.6667, 0.6667, 0.3587], ["N", 0.8333, 1.0, 0.3587], ["N", 0.6667, 0.1667, 0.3587], ["N", 0.8333, 0.5, 0.3587], ["N", 0.0, 0.8333, 0.3587], ["N", 1.0, 0.3333, 0.3587], ["H", 0.3333, 1.0, 0.3372], ["H", 0.1667, 0.1667, 0.3372], ["H", 0.3333, 0.5, 0.3372], ["H", 0.5, 0.8333, 0.3372], ["H", 0.6667, 0.6667, 0.3372], ["H", 0.6667, 0.1667, 0.3372], ["H", 0.8333, 0.5, 0.3372], ["H", 0.0, 0.8333, 0.3372], ["H", 1.0, 0.3333, 0.3372], ["Ga", 0.9972, 0.4973, 0.999], ["Ga", 0.1646, 0.8305, 0.0001], ["Ga", 0.9942, 0.997, 0.0008], ["Ga", 0.162, 0.3303, 0.9995], ["Ga", 0.3304, 0.6654, 0.0001], ["Ga", 0.3319, 0.1653, 0.9994], ["Ga", 0.4997, 0.4998, 0.0012], ["Ga", 0.6615, 0.8321, 0.9992], ["Ga", 0.4951, 0.9956, 0.9996], ["Ga", 0.6654, 0.3329, 0.0013], ["Ga", 0.8289, 0.6652, 0.0014], ["Ga", 0.8317, 0.1642, 0.9989], ["N", 0.1626, 0.6632, 0.0133], ["N", 0.3304, 0.999, 0.0132], ["N", 0.1647, 0.1647, 0.0128], ["N", 0.33, 0.4972, 0.013], ["N", 0.4943, 0.8314, 0.0141], ["N", 0.4974, 0.3309, 0.0136], ["N", 0.6639, 0.6657, 0.0144], ["N", 0.8307, 0.9999, 0.0138], ["N", 0.6642, 0.1639, 0.0127], ["N", 0.8327, 0.499, 0.0137], ["N", 0.9983, 0.832, 0.0136], ["N", 0.997, 0.3317, 0.013], ["Ga", 0.1661, 0.666, 0.0544], ["Ga", 0.3333, 0.0, 0.0544], ["Ga", 0.1666, 0.1666, 0.0543], ["Ga", 0.3327, 0.4998, 0.0544], ["Ga", 0.4994, 0.8332, 0.0546], ["Ga", 0.4995, 0.3329, 0.0548], ["Ga", 0.6664, 0.6671, 0.0549], ["Ga", 0.8327, 0.0001, 0.0546], ["Ga", 0.6665, 0.1657, 0.0542], ["Ga", 0.8339, 0.5002, 0.0547], ["Ga", 0.0, 0.8334, 0.0547], ["Ga", 0.9994, 0.3331, 0.0542], ["N", 0.0, 0.5, 0.0682], ["N", 0.1667, 0.8333, 0.0682], ["N", 0.0, 0.0, 0.0682], ["N", 0.1667, 0.3333, 0.0682], ["N", 0.3333, 0.6667, 0.0682], ["N", 0.3333, 0.1667, 0.0682], ["N", 0.5, 0.5, 0.0682], ["N", 0.6667, 0.8333, 0.0682], ["N", 0.5, 0.0, 0.0682], ["N", 0.6667, 0.3333, 0.0682], ["N", 0.8333, 0.6667, 0.0682], ["N", 0.8333, 0.1667, 0.0682], ["Ga", 0.0, 0.5, 0.1094], ["Ga", 0.1667, 0.8333, 0.1094], ["Ga", 0.0, 0.0, 0.1094], ["Ga", 0.1667, 0.3333, 0.1094], ["Ga", 0.3333, 0.6667, 0.1094], ["Ga", 0.3333, 0.1667, 0.1094], ["Ga", 0.5, 0.5, 0.1094], ["Ga", 0.6667, 0.8333, 0.1094], ["Ga", 0.5, 0.0, 0.1094], ["Ga", 0.6667, 0.3333, 0.1094], ["Ga", 0.8333, 0.6667, 0.1094], ["Ga", 0.8333, 0.1667, 0.1094], ["N", 0.1667, 0.6667, 0.1229], ["N", 0.3333, 1.0, 0.1229], ["N", 0.1667, 0.1667, 0.1229], ["N", 0.3333, 0.5, 0.1229], ["N", 0.5, 0.8333, 0.1229], ["N", 0.5, 0.3333, 0.1229], ["N", 0.6667, 0.6667, 0.1229], ["N", 0.8333, 1.0, 0.1229], ["N", 0.6667, 0.1667, 0.1229], ["N", 0.8333, 0.5, 0.1229], ["N", 0.0, 0.8333, 0.1229], ["N", 1.0, 0.3333, 0.1229], ["Ga", 0.1667, 0.6667, 0.1641], ["Ga", 0.3333, 1.0, 0.1641], ["Ga", 0.1667, 0.1667, 0.1641], ["Ga", 0.3333, 0.5, 0.1641], ["Ga", 0.5, 0.8333, 0.1641], ["Ga", 0.5, 0.3333, 0.1641], ["Ga", 0.6667, 0.6667, 0.1641], ["Ga", 0.8333, 1.0, 0.1641], ["Ga", 0.6667, 0.1667, 0.1641], ["Ga", 0.8333, 0.5, 0.1641], ["Ga", 0.0, 0.8333, 0.1641], ["Ga", 1.0, 0.3333, 0.1641], ["N", 0.0, 0.5, 0.1776], ["N", 0.1667, 0.8333, 0.1776], ["N", 0.0, 0.0, 0.1776], ["N", 0.1667, 0.3333, 0.1776], ["N", 0.3333, 0.6667, 0.1776], ["N", 0.3333, 0.1667, 0.1776], ["N", 0.5, 0.5, 0.1776], ["N", 0.6667, 0.8333, 0.1776], ["N", 0.5, 0.0, 0.1776], ["N", 0.6667, 0.3333, 0.1776], ["N", 0.8333, 0.6667, 0.1776], ["N", 0.8333, 0.1667, 0.1776], ["Ga", 0.0, 0.5, 0.2188], ["Ga", 0.1667, 0.8333, 0.2188], ["Ga", 0.0, 0.0, 0.2188], ["Ga", 0.1667, 0.3333, 0.2188], ["Ga", 0.3333, 0.6667, 0.2188], ["Ga", 0.3333, 0.1667, 0.2188], ["Ga", 0.5, 0.5, 0.2188], ["Ga", 0.6667, 0.8333, 0.2188], ["Ga", 0.5, 0.0, 0.2188], ["Ga", 0.6667, 0.3333, 0.2188], ["Ga", 0.8333, 0.6667, 0.2188], ["Ga", 0.8333, 0.1667, 0.2188], ["N", 0.1667, 0.6667, 0.2323], ["N", 0.3333, 1.0, 0.2323], ["N", 0.1667, 0.1667, 0.2323], ["N", 0.3333, 0.5, 0.2323], ["N", 0.5, 0.8333, 0.2323], ["N", 0.5, 0.3333, 0.2323], ["N", 0.6667, 0.6667, 0.2323], ["N", 0.8333, 1.0, 0.2323], ["N", 0.6667, 0.1667, 0.2323], ["N", 0.8333, 0.5, 0.2323], ["N", 0.0, 0.8333, 0.2323], ["N", 1.0, 0.3333, 0.2323], ["H", 0.3333, 1.0, 0.2538], ["H", 0.1667, 0.1667, 0.2538], ["H", 0.3333, 0.5, 0.2538], ["H", 0.5, 0.8333, 0.2538], ["H", 0.6667, 0.6667, 0.2538], ["H", 0.6667, 0.1667, 0.2538], ["H", 0.8333, 0.5, 0.2538], ["H", 0.0, 0.8333, 0.2538], ["H", 1.0, 0.3333, 0.2538], ["N", 0.3472, 0.6742, 0.6292], ["Y", 0.1575, 0.6626, 0.9312], ["Y", 0.8087, 0.9736, 0.9339], ["Mg", 0.6946, 0.2619, 0.706], ["Y", 0.8201, 0.4757, 0.8819], ["O", 0.8391, 0.9118, 0.6821], ["O", 0.5139, 0.6403, 0.8532], ["O", 0.9017, 0.4377, 0.8403], ["Mg", 0.5115, 0.3428, 0.9431], ["O", 0.3253, 0.8623, 0.6762], ["O", 0.7689, 0.0881, 0.8454], ["O", 0.6714, 0.3293, 0.7843], ["Mg", 0.4763, 0.9794, 0.8879], ["O", 0.9895, 0.1695, 0.906], ["Y", 0.3108, 0.4532, 0.7639], ["O", 0.9829, 0.7238, 0.6814], ["O", 0.8708, 0.3164, 0.6789], ["Y", 0.4586, 0.2838, 0.7938], ["Y", 0.1588, 0.7263, 0.7071], ["O", 0.8116, 0.7973, 0.9107], ["O", 0.1602, 0.8271, 0.961], ["O", 0.51, 0.6655, 0.9123], ["Y", 0.8279, 0.0832, 0.7007], ["O", 0.1724, 0.3812, 0.8471], ["Y", 0.3291, 0.9589, 0.8236], ["Mg", 0.338, 0.5192, 0.8277], ["N", 0.1763, 0.5156, 0.7907], ["Mg", 0.8424, 0.053, 0.8095], ["O", 0.1533, 0.3222, 0.9602], ["O", 0.6721, 0.3337, 0.6334], ["O", 0.831, 0.3127, 0.9066], ["Mg", 0.4336, 0.0068, 0.7041], ["Y", 0.7018, 0.2369, 0.8247], ["O", 0.3394, 0.1705, 0.9595], ["O", 0.1285, 0.8412, 0.8498], ["Y", 0.2171, 0.1975, 0.7141], ["O", 0.5047, 0.0203, 0.6299], ["O", 0.4559, 0.6295, 0.7405], ["Mg", 0.3384, 0.5065, 0.6484], ["Mg", 0.325, 0.9992, 0.6485], ["O", 0.6773, 0.8449, 0.6286], ["Mg", 0.0384, 0.3863, 0.8214], ["N", 0.6511, 0.8279, 0.961], ["O", 0.325, 0.1678, 0.631], ["Mg", 0.6832, 0.1685, 0.6468], ["O", 0.3109, 0.8538, 0.7394], ["Y", 0.4967, 0.8361, 0.6561], ["O", 0.9648, 0.6459, 0.9104], ["Mg", 0.9913, 0.3314, 0.937], ["O", 0.5217, 0.6711, 0.6751], ["Mg", 0.1844, 0.6678, 0.6473], ["Y", 0.1547, 0.1496, 0.9348], ["O", 0.0047, 0.5023, 0.6307], ["Mg", 0.3007, 0.0218, 0.752], ["O", 0.3545, 0.8143, 0.9108], ["Mg", 0.5916, 0.9044, 0.8288], ["O", 0.6686, 0.3422, 0.9619], ["O", 0.8306, 0.318, 0.7383], ["Y", 0.8472, 0.504, 0.661], ["Mg", 0.4867, 0.8236, 0.9417], ["O", 0.3365, 0.3792, 0.6836], ["O", 0.8146, 0.7218, 0.7398], ["Mg", 0.2039, 0.6942, 0.769], ["O", 0.5041, 0.4947, 0.9619], ["Mg", 0.8225, 0.1491, 0.8842], ["Y", 0.9945, 0.8303, 0.8835], ["Mg", 0.3199, 0.9919, 0.9393], ["O", 0.1383, 0.9601, 0.9159], ["Mg", 0.9975, 0.8234, 0.6453], ["O", 0.1629, 0.83, 0.6297], ["O", 0.8891, 0.2344, 0.7946], ["Mg", 0.1473, 0.3373, 0.8857], ["Mg", 0.4297, 0.7209, 0.881], ["O", 0.0181, 0.0005, 0.6298], ["Mg", 0.6509, 0.6736, 0.6471], ["O", 0.7375, 0.9974, 0.7409], ["O", 0.9867, 0.4909, 0.9595], ["N", 0.4993, 0.2157, 0.8405], ["O", 0.5582, 0.0283, 0.8031], ["Y", 0.6723, 0.6506, 0.8197], ["Mg", 0.9985, 0.362, 0.7627], ["O", 0.4625, 0.125, 0.9098], ["O", 0.4377, 0.8651, 0.8539], ["Mg", 0.9268, 0.8318, 0.7072], ["Y", 0.6558, 0.1694, 0.9363], ["O", 0.9864, 0.9876, 0.9614], ["Mg", 0.6627, 0.6682, 0.9435], ["O", 0.502, 0.492, 0.631], ["O", 0.8152, 0.6584, 0.8559], ["N", 0.7079, 0.8473, 0.8017], ["O", 0.1033, 0.9563, 0.7327], ["O", 0.8258, 0.6636, 0.9623], ["O", 0.82, 0.6648, 0.6319], ["Y", 0.7935, 0.5041, 0.7514], ["Mg", 0.3782, 0.5714, 0.7021], ["Y", 0.4843, 0.3278, 0.6636], ["O", 0.344, 0.1224, 0.6858], ["O", 0.3092, 0.0748, 0.7906], ["O", 0.5244, 0.141, 0.734], ["O", 0.3199, 0.6594, 0.961], ["Mg", 0.1628, 0.1814, 0.648], ["O", 0.045, 0.1984, 0.6809], ["Mg", 0.0042, 0.7947, 0.7632], ["O", 0.3445, 0.2781, 0.752], ["Y", 0.6658, 0.7873, 0.7541], ["Y", 0.6628, 0.1279, 0.7627], ["O", 0.4832, 0.9915, 0.9604], ["Y", 0.3382, 0.4987, 0.9362], ["Mg", 0.0594, 0.3795, 0.7013], ["O", 0.1568, 0.481, 0.9117], ["O", 0.1165, 0.3255, 0.7362], ["O", 0.6577, 0.011, 0.9068], ["O", 0.839, 0.6397, 0.7919], ["Mg", 0.002, 0.3301, 0.6467], ["O", 0.6291, 0.0694, 0.6847], ["O", 0.8413, 0.1567, 0.6299], ["Mg", 0.6432, 0.6387, 0.887], ["O", 0.1478, 0.7978, 0.7932], ["O", 0.1698, 0.3406, 0.6291], ["Mg", 0.8283, 0.5087, 0.944], ["O", 0.0176, 0.6233, 0.7467], ["Y", 0.9931, 0.6605, 0.8228], ["Mg", 0.8512, 0.9908, 0.6435], ["O", 0.833, 0.1681, 0.9593], ["Y", 0.4501, 0.2755, 0.8818], ["N", 0.1907, 0.5657, 0.6865], ["O", 0.4591, 0.4859, 0.8011], ["N", 0.6298, 0.4492, 0.9049], ["O", 0.6754, 0.4162, 0.6919], ["Mg", 0.9903, 0.8233, 0.9452], ["O", 0.2982, 0.3168, 0.9055]]}, "definitions": "The barrier for holes is the channel's valence edge less the insulator's, and that for electrons is the insulator's conduction edge less the channel's. By our own rule, the glass's valence edge passes over one filled level for every 20 anions, which in oxides usually puts it 0.2 to 0.7 eV under the highest, and with nitrogen can put it further. Its conduction edge passes over up to as many empty levels that are spread over fewer than ten atoms.", "run_times": ["r²SCAN and HSE06 on the channel's crystal (4 atoms): 11 s on 16 vCPUs (Intel Xeon).", "melt, quench and vibrations of the glass with PET-MAD, 6 runs (118 atoms): 2,287 to 2,419 s each on 4 vCPUs (AMD EPYC).", "r²SCAN relaxation of the glass in the DFT code, 6 runs (118 atoms): 241 to 611 s each on 16 vCPUs (Intel Xeon).", "levels of the glass in the DFT code, once with HSE06 and twice with dielectric-dependent PBE0, 6 runs (118 atoms): 428 to 730 s each on 16 vCPUs (Intel Xeon).", "melt and quench of the insulator on the channel with PET-MAD, 10 runs (299 atoms): 1,150 to 1,683 s each on 16 vCPUs (AMD EPYC).", "r²SCAN relaxation of the stack in the DFT code, 10 runs (389 atoms): 443 to 1,243 s each on 16 vCPUs (Intel Xeon)."]}